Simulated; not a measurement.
{"formula": "SrLaReN4", "space_group": "P2_1/m", "property": "refractive index and optical absorption", "method": {"name": "r²SCAN by independent particles, moved to HSE06's gap, without excitons, local fields, phonons or spin–orbit coupling", "program": "dft", "known_error": "In our tests on 54 crystals with direct gaps over 1.2 eV, it missed the refractive index measured below the gap by 3% on average, while Abbe numbers were about a quarter too high, and absorption near the edge was often only half the measured."}, "notes": ["If p, d or f levels of Re form a band edge, spin–orbit coupling mixes them, which can brighten a weak or forbidden transition, though not one that parity forbids, and can shrink the spread between polarisations. r²SCAN misplaces the f levels of La, so the transitions from or to them are unreliable.", "The onsets share the error of HSE06's gap. In our tests on 150 semiconductors to which it gave 1 to 4 eV, HSE06 missed the measured gap by 0.3 eV on average, and was up to about 1 eV too narrow in ionic ones.", "Coordinates of k are in the reciprocal axes of the conventional cell.", "The remaining notes are on the crystal's structure and ground state.", "The gap in r²SCAN is typically 20 to 30% too narrow, by our tests."], "structure": {"cell": {"a": 6.115, "b": 5.893, "c": 7.146, "beta": 107.37}, "sites": [["Sr", "2e", 0.2105, 0.25, 0.4273], ["La", "2e", 0.2886, 0.25, 0.9527], ["Re", "2e", 0.744, 0.25, 0.8058], ["N", "2e", 0.9204, 0.25, 0.0571], ["N", "2e", 0.9388, 0.25, 0.6576], ["N", "4f", 0.4469, 0.5069, 0.2341]], "relaxed_in": "r²SCAN", "starting_structure": "a calculated one from the Alexandria database"}, "values": {"refractive_index_at_long_wavelengths": 2.37, "electronic_permittivity": 5.63, "refractive_index_at_589_nm": 2.49, "refractive_index_at_589_nm_by_polarisation": {"nearly perpendicular to the ab plane": 2.44, "along b": 2.45, "at 3° from a": 2.58}, "birefringence_at_long_wavelengths": 0.122, "birefringence_at_589_nm": 0.139, "abbe_number": 15, "onset_of_direct_absorption_at_1_per_μm_eV": 3.44, "onset_above_band_gap_eV": 0.14, "onset_of_direct_absorption_at_10_per_μm_eV": 3.86, "direct_absorption_at_589_nm_per_μm": 0, "efficiency_of_an_ideal_solar_cell_0.5_μm_thick_by_direct_absorption_percent": 1.6}, "ground_state": {"method": "r²SCAN", "program": "dft", "energy_above_hull_meV_per_atom": 0, "magnetic_order": "none"}, "notes_on_the_results": {"notes": ["Every transition is moved up by 0.68 eV, which makes the least direct gap 3.32 eV, as in HSE06. That is also its band gap, to within 0.02 eV.", "The transition across r²SCAN's least direct gap, at a point near k = (0.25, 0, −0.03), is weak: its Kane energy 2|p|²/m is 0.02 eV, as a mean over polarisations. The first transition at that point whose mean Kane energy is 1 eV or more lies 1.17 eV higher.", "Some polarisation reaches 1 per μm at 3.38 eV, and at 3.72 eV all of them do, a spread of 0.33 eV. The first polarisation lies at 6° from c and the last nearly perpendicular to the bc plane, 76° apart.", "Up to 10 eV, the mean ε₂, smoothed by 0.1 eV, has peaks of 6.9 at 5.0 eV and 7.3 at 7.7 eV."]}, "run_times": {"this_property": ["HSE06 single point with band energies (14 atoms, 40 k-points, bands at 8 k-points): 13 s on 16 vCPUs (AMD EPYC).", "r²SCAN single point with independent-particle optics (14 atoms, 72 k-points, 36-point k-mesh for the optics, 150 bands, k·p interpolation between the k-points): 45 s on 4 vCPUs (AMD EPYC).", "r²SCAN single point with independent-particle optics (14 atoms, 72 k-points, 1 k-point for the optics, 69 empty bands): 33 s on 4 vCPUs (Intel Xeon).", "Together these used 8.7 vCPU-minutes."]}}